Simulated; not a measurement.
{"material": "amorphous SiO₂/largely crystalline HfO₂ with an oxide layer of 75% Sc and 25% Y", "family": "dipole layers between amorphous silica and largely crystalline hafnia", "design": {"dopant": "Y", "codopant": "Sc", "share": 75}, "added_cations_1e14_per_cm2": {"Sc": 5.44, "Y": 1.81}, "method": "Learned potentials made this structure. NEP89 quenched the two films, and PET-MAD relaxed them, and then, with every mass set to 25 u, melted the middle of the stack at 5000 K, held it at 3200 K for 4.5 ps, cooled it to 1400 K in 9 ps and then to 100 K, and relaxed it. r²SCAN at 500 eV (PAW, Γ point, dipole correction) then relaxed it for up to 12 steps, towards 0.12 eV/Å. Atoms tagged 0 stayed where the potentials put them, and those tagged 2 moved as one body. The undoped stacks' and crystalline oxides' values were calculated beforehand in the DFT code, with the same PAW files. A threshold shift is the vacuum step of a blank, which is the same stack with a layer of HfO₂, less this stack's.", "check_against_measurements": "This method missed its check: for six elements, differences between mean shifts were 0.32 V off, where 0.25 was allowed and predicting no change gives 0.44. That supports a large change's direction, and not its size. The other quantities are unchecked. Measured with Sc alone, in other stacks: −0.05 V for a whole film of its oxide, with fixed charge taken out (Adachi et al., ECS Transactions 11(4), 157, 2007). Measured with Y alone, in other stacks: −0.14 V for 0.1 nm of its oxide, and −0.22 V for 0.7 nm (Zheng et al., IEEE Transactions on Electron Devices, 2022).", "limits": "There is no silicon channel, gate metal or fixed charge, and the layer was put at the interface by hand. The potentials have no explicit long-range electrostatics. PET-MAD's energies favour large dipoles more than r²SCAN's do, so it probably exaggerates differences between layers. The slab's free faces can set its gap. The melt's height is fixed by an assumed volume for each oxide, which the added thickness mostly repeats.", "note": "This is one small glass. Its step scatters from glass to glass by 0.6 to 1.2 V, depending on the layer, so only the mean of many is a prediction. A state's shares are as the DFT code divides it among the atoms, and another division would give other shares.", "zero_of_the_shifts": "The blank only adds HfO₂ to HfO₂, which should shift nothing, yet its vacuum step lies 0.26 ± 0.05 V from that of the stack with no layer, for an unknown cause. So the zero of these shifts is unsure by about that much, and those from the blank were mostly more negative than the measured ones. This layer's mean shift is negative from the blank and positive from the stack with no layer, so the calculation doesn't show which way it moves a threshold.", "threshold_shift_of_all_cells_V": {"mean": -0.136, "standard_error": 0.066, "cells": 128, "mean_from_the_stack_with_no_layer": 0.129}, "r2SCAN": {"vacuum_step_hafnia_less_silica_eV": -0.678, "slab_gap_eV": 4.082, "highest_filled_state_shares": {"O": 0.93, "Si": 0.0, "Hf": 0.06, "Sc": 0.0, "Y": 0.0}, "lowest_empty_state_shares": {"O": 0.29, "Si": 0.01, "Hf": 0.15, "Sc": 0.55, "Y": 0.01}, "threshold_shift_V": -0.692, "largest_force_left_eV_per_angstrom": 0.098, "dopants": {"Sc": {"effective_coordination_number": 5.17, "oxygen_bond_angstrom": 2.097, "share_of_its_oxygens_on_Si": 0.39, "share_of_its_oxygens_on_Hf": 0.74}, "Y": {"effective_coordination_number": 3.74, "oxygen_bond_angstrom": 2.184, "share_of_its_oxygens_on_Si": 1.0, "share_of_its_oxygens_on_Hf": 0.29}}, "Si_O_Si_bridges": 39, "oxygens_on_one_Si": 18, "O_O_bonds": 0}, "structure_from_the_learned_potentials": {"cell_angstrom": [10.5, 10.5, 29.0], "elements": "O O Si O O O O Si Si O O Si O O O Si O O Si Si Si O O Si O O O Si O O Si Si O O O O O Si Si O O O Si Si O O Si O O Si O O O O O O O O O Si O Si Si O O O O Si Si O O Si Hf O O O Hf Hf O O O Hf O Hf O Hf Hf O O Hf Hf O O O O Hf O O O O Hf Hf O Hf Hf O O O O O O O O O Hf Hf Hf Hf O O O O O Hf O O Hf O O O O Hf O O O Hf Hf O O O Hf O O O O O O O O Sc O O Sc Sc O O O Y Sc O O Sc Sc Y", "tags": "10001011101011000110110111110011001110110101000100010101111001010000100011221212111121222222212221121212211211221112122212211111111212221122122111111111111111111111", "positions_angstrom": [[10.225, 3.521, 10.108], [0.514, 7.755, 8.083], [7.578, 5.099, 6.121], [5.448, 2.96, 7.475], [3.174, 10.468, 10.887], [6.96, 9.418, 5.904], [9.78, 9.777, 12.692], [9.545, 4.808, 10.768], [2.629, 0.553, 9.494], [1.35, 4.02, 5.537], [8.778, 7.269, 13.975], [0.034, 3.964, 6.521], [1.383, 1.532, 9.765], [7.668, 1.019, 13.027], [3.249, 5.728, 5.767], [6.077, 6.374, 8.375], [7.47, 6.648, 5.548], [10.087, 6.174, 10.056], [0.919, 2.674, 10.849], [3.808, 7.034, 6.531], [5.734, 2.716, 10.899], [9.645, 4.803, 12.396], [5.039, 7.69, 5.702], [8.238, 10.221, 12.289], [8.694, 4.794, 14.996], [8.047, 10.284, 10.644], [7.993, 4.82, 10.372], [9.934, 4.532, 13.998], [6.71, 7.757, 7.808], [0.316, 5.029, 7.713], [7.83, 0.781, 9.394], [3.732, 0.623, 12.248], [4.504, 6.445, 7.905], [2.979, 3.756, 7.608], [0.175, 1.898, 12.049], [4.338, 9.815, 13.064], [0.772, 5.455, 14.274], [4.164, 3.02, 8.432], [3.276, 8.57, 13.443], [6.945, 6.482, 12.25], [4.05, 3.232, 5.284], [2.045, 6.107, 9.372], [5.555, 2.891, 5.869], [1.025, 7.14, 17.198], [9.461, 0.794, 8.715], [3.743, 1.508, 8.841], [9.966, 0.881, 7.186], [7.004, 2.096, 10.084], [0.534, 10.145, 6.873], [2.902, 4.169, 6.017], [2.411, 9.718, 8.612], [5.824, 6.114, 9.978], [6.595, 4.036, 5.357], [6.005, 4.073, 11.796], [0.008, 2.388, 6.909], [6.321, 7.204, 14.67], [7.206, 9.026, 12.788], [3.114, 7.263, 12.482], [4.987, 1.624, 11.847], [0.559, 6.25, 8.724], [9.084, 4.483, 5.956], [7.286, 7.554, 13.408], [1.488, 8.949, 7.527], [4.654, 3.579, 9.885], [8.576, 0.774, 6.376], [6.12, 1.372, 5.694], [6.996, 5.216, 7.657], [7.029, 0.372, 6.63], [6.731, 5.381, 11.147], [2.605, 8.134, 6.641], [6.599, 0.377, 8.254], [6.583, 7.89, 6.184], [1.499, 4.092, 15.953], [9.046, 0.4, 17.659], [6.558, 5.476, 23.708], [1.638, 0.228, 21.902], [3.958, 3.925, 19.565], [2.75, 8.975, 22.183], [0.758, 5.59, 16.997], [9.415, 3.727, 21.703], [10.468, 5.353, 19.569], [4.448, 3.314, 16.364], [5.286, 2.567, 14.826], [9.733, 3.538, 19.449], [4.115, 1.978, 23.672], [9.146, 0.378, 19.634], [0.163, 0.225, 23.289], [4.168, 0.229, 21.708], [9.364, 1.978, 23.663], [2.752, 1.978, 22.192], [7.999, 5.476, 22.18], [9.362, 5.481, 23.659], [6.559, 8.971, 23.708], [0.674, 7.921, 15.773], [1.306, 1.976, 23.716], [5.414, 0.223, 23.293], [4.166, 3.725, 21.708], [0.005, 7.934, 18.206], [2.758, 3.667, 18.048], [6.885, 3.724, 21.901], [9.242, 6.93, 19.487], [5.413, 7.223, 23.286], [3.551, 9.068, 19.923], [5.413, 3.724, 23.293], [8.001, 1.975, 22.185], [5.421, 3.238, 18.259], [7.966, 5.303, 20.086], [1.636, 3.726, 21.902], [6.402, 10.462, 18.917], [8.241, 8.682, 16.348], [9.413, 7.225, 21.696], [6.886, 0.225, 21.898], [8.431, 3.509, 17.91], [3.458, 4.966, 15.739], [7.011, 10.087, 17.011], [0.161, 3.726, 23.291], [3.893, 7.165, 19.287], [2.749, 5.478, 22.186], [1.305, 5.479, 23.71], [9.417, 0.23, 21.701], [8.547, 8.937, 20.025], [4.164, 7.224, 21.702], [6.558, 1.972, 23.712], [4.594, 0.274, 19.635], [8.219, 2.027, 20.116], [3.249, 1.936, 20.002], [1.924, 1.639, 18.001], [2.852, 5.581, 20.069], [2.068, 3.747, 11.25], [5.235, 5.626, 19.279], [4.909, 7.918, 17.552], [0.16, 7.226, 23.283], [8.104, 6.43, 17.863], [1.632, 7.226, 21.891], [4.116, 8.974, 23.658], [7.999, 8.975, 22.178], [0.696, 0.658, 13.469], [10.245, 0.581, 15.217], [6.883, 7.225, 21.891], [1.307, 8.973, 23.708], [6.907, 4.797, 18.34], [9.365, 8.977, 23.653], [4.114, 5.479, 23.663], [0.316, 1.662, 19.491], [5.378, 10.105, 15.856], [1.55, 10.299, 17.227], [3.825, 0.621, 17.87], [2.545, 7.433, 17.701], [0.043, 3.112, 14.599], [10.194, 9.587, 16.585], [2.664, 2.346, 16.035], [6.127, 5.254, 16.503], [3.558, 9.392, 16.738], [4.729, 6.644, 15.905], [3.568, 8.14, 14.996], [2.612, 1.31, 13.139], [7.449, 1.202, 15.889], [0.38, 7.573, 13.646], [7.938, 6.52, 15.868], [0.372, 2.86, 17.256], [1.774, 9.294, 13.468], [9.206, 2.202, 16.173], [6.147, 0.923, 14.373], [3.219, 5.499, 10.916]]}, "structure_after_r2SCAN": {"cell_angstrom": [10.5, 10.5, 29.0], "elements": "O O Si O O O O Si Si O O Si O O O Si O O Si Si Si O O Si O O O Si O O Si Si O O O O O Si Si O O O Si Si O O Si O O Si O O O O O O O O O Si O Si Si O O O O Si Si O O Si Hf O O O Hf Hf O O O Hf O Hf O Hf Hf O O Hf Hf O O O O Hf O O O O Hf Hf O Hf Hf O O O O O O O O O Hf Hf Hf Hf O O O O O Hf O O Hf O O O O Hf O O O Hf Hf O O O Hf O O O O O O O O Sc O O Sc Sc O O O Y Sc O O Sc Sc Y", "tags": "10001011101011000110110111110011001110110101000100010101111001010000100011221212111121222222212221121212211211221112122212211111111212221122122111111111111111111111", "positions_angstrom": [[10.272, 3.506, 9.984], [0.514, 7.755, 8.083], [7.578, 5.099, 6.121], [5.448, 2.96, 7.475], [3.169, 10.511, 10.876], [6.96, 9.418, 5.904], [10.066, 9.738, 12.426], [9.603, 4.759, 10.71], [2.631, 0.552, 9.471], [1.35, 4.02, 5.537], [9.147, 7.211, 13.738], [0.034, 3.964, 6.521], [1.361, 1.513, 9.614], [8.063, 1.048, 12.874], [3.249, 5.728, 5.767], [6.077, 6.374, 8.375], [7.47, 6.648, 5.548], [10.107, 6.168, 10.054], [0.984, 2.675, 10.702], [3.808, 7.034, 6.531], [5.845, 2.754, 10.838], [9.797, 4.676, 12.313], [5.039, 7.69, 5.702], [8.514, 10.2, 12.152], [9.135, 4.781, 14.925], [8.073, 10.219, 10.56], [8.05, 4.787, 10.308], [10.285, 4.427, 13.867], [6.71, 7.757, 7.808], [0.316, 5.029, 7.713], [7.857, 0.775, 9.369], [3.912, 0.622, 12.179], [4.504, 6.445, 7.905], [2.979, 3.756, 7.608], [0.355, 1.918, 11.959], [4.559, 9.771, 12.867], [1.17, 5.314, 13.975], [4.164, 3.02, 8.432], [3.534, 8.547, 13.326], [7.146, 6.56, 12.111], [4.05, 3.232, 5.284], [2.056, 6.143, 9.347], [5.555, 2.891, 5.869], [1.611, 6.981, 16.961], [9.461, 0.794, 8.715], [3.743, 1.508, 8.841], [9.966, 0.881, 7.186], [7.116, 2.133, 10.027], [0.534, 10.145, 6.873], [2.902, 4.169, 6.017], [2.411, 9.718, 8.612], [5.859, 6.112, 9.969], [6.595, 4.036, 5.357], [6.099, 4.099, 11.763], [0.008, 2.388, 6.909], [6.738, 7.157, 14.582], [7.495, 9.07, 12.811], [3.215, 7.234, 12.385], [5.137, 1.608, 11.721], [0.559, 6.25, 8.724], [9.084, 4.483, 5.956], [7.631, 7.55, 13.296], [1.488, 8.949, 7.527], [4.74, 3.594, 9.845], [8.576, 0.774, 6.376], [6.12, 1.372, 5.694], [6.996, 5.216, 7.657], [7.029, 0.372, 6.63], [6.827, 5.399, 11.106], [2.605, 8.134, 6.641], [6.599, 0.377, 8.254], [6.583, 7.89, 6.184], [2.002, 3.942, 15.674], [9.597, 0.26, 17.51], [7.327, 5.284, 23.534], [2.408, 0.036, 21.728], [4.659, 3.747, 19.406], [3.519, 8.783, 22.01], [1.336, 5.434, 16.748], [10.185, 3.534, 21.529], [11.15, 5.214, 19.331], [5.014, 3.326, 16.199], [5.762, 2.514, 14.653], [10.382, 3.426, 19.246], [4.885, 1.786, 23.498], [9.936, 0.212, 19.472], [0.933, 0.032, 23.115], [4.938, 0.037, 21.534], [10.134, 1.786, 23.489], [3.522, 1.786, 22.019], [8.769, 5.283, 22.006], [10.132, 5.288, 23.485], [7.329, 8.779, 23.534], [1.166, 7.752, 15.561], [2.076, 1.784, 23.542], [6.184, 0.03, 23.119], [4.936, 3.533, 21.535], [0.633, 7.782, 18.009], [3.466, 3.499, 17.888], [7.654, 3.531, 21.727], [9.898, 6.781, 19.298], [6.182, 7.031, 23.112], [4.106, 8.869, 19.781], [6.183, 3.532, 23.12], [8.771, 1.783, 22.012], [6.084, 3.122, 18.055], [8.692, 5.069, 19.883], [2.405, 3.534, 21.728], [6.934, 10.25, 18.753], [8.782, 8.582, 16.169], [10.183, 7.032, 21.523], [7.655, 0.032, 21.724], [9.033, 3.366, 17.728], [3.936, 4.892, 15.493], [7.565, 9.984, 16.866], [0.93, 3.534, 23.117], [4.513, 6.997, 19.098], [3.519, 5.285, 22.012], [2.075, 5.286, 23.536], [10.187, 0.037, 21.527], [9.271, 8.767, 19.851], [4.933, 7.031, 21.528], [7.328, 1.78, 23.538], [5.158, 0.073, 19.46], [8.958, 1.821, 19.932], [3.949, 1.778, 19.86], [2.548, 1.531, 17.77], [3.538, 5.389, 19.889], [2.175, 3.713, 11.04], [5.909, 5.501, 19.138], [5.471, 7.821, 17.389], [0.93, 7.033, 23.109], [8.692, 6.322, 17.696], [2.402, 7.034, 21.717], [4.885, 8.782, 23.484], [8.769, 8.782, 22.004], [0.936, 0.603, 13.297], [10.647, 0.46, 15.078], [7.653, 7.033, 21.717], [2.077, 8.78, 23.534], [7.527, 4.686, 18.159], [10.134, 8.784, 23.48], [4.884, 5.286, 23.49], [1.031, 1.51, 19.285], [5.925, 9.993, 15.692], [2.11, 10.192, 16.979], [4.386, 0.472, 17.702], [3.145, 7.246, 17.45], [0.397, 3.009, 14.476], [10.743, 9.447, 16.396], [3.225, 2.291, 15.838], [6.584, 5.184, 16.37], [4.108, 9.298, 16.558], [5.16, 6.56, 15.753], [4.001, 8.084, 14.813], [2.838, 1.319, 13.116], [7.936, 1.152, 15.796], [0.769, 7.452, 13.424], [8.388, 6.49, 15.725], [0.967, 2.77, 17.098], [2.043, 9.266, 13.404], [9.702, 2.081, 16.13], [6.637, 0.864, 14.289], [3.294, 5.498, 10.834]]}, "run_times": ["melt and quench of 2 cells with the learned potential PET-MAD, 64 runs (164 atoms): 3,015 to 5,520 s each on 4 vCPUs (AMD EPYC, Intel Xeon).", "r²SCAN relaxation, 128 runs (164 atoms): 101 to 997 s each on 16 vCPUs (AMD EPYC, Intel Xeon).", "HSE06 single point, 4 runs (164 atoms): 421 to 898 s each on 16 vCPUs (AMD EPYC, Intel Xeon)."]}